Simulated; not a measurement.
{"formula": "Ga4BiAs3", "space_group": "Amm2", "property": "Seebeck coefficient against doping and temperature", "of": {"carriers": "holes"}, "method": {"name": "Boltzmann equation at a constant relaxation time, on HSE06's bands with spin–orbit coupling, as our own script fitted them to its levels and r²SCAN's", "program": "The DFT code and BoltzTraP2 26.3.1", "known_error": "In our tests on five undoped semimetals at 300 K, it had the wrong sign in two, and missed the measured coefficients by 8 to 79 μV/K, while it gave another, Fe₂VAl, a false gap of about 1 eV. In later tests with the DFT code on ScAs and WSi₂, whose bands overlap by over 1 eV, it had the right signs, and missed their small coefficients by up to 7 μV/K. In our tests on 16 doped crystals with gaps under 1 eV in r²SCAN, it missed 66 measured coefficients by 20 μV/K in the median, and nine in ten by under 70."}, "notes": ["BoltzTraP2 interpolated the bands from 385 k-points that symmetry leaves distinct, and misses further points near the edges by about 2 meV.", "Each mass is that of one parabolic band with as many holes and the same conductivity or Seebeck coefficient. Those are of the holes alone, and count the undoped crystal's own among them.", "The values without an axis are for grains of all orientations side by side.", "While one sign of carrier conducts, the coefficient depends on how the relaxation time changes with energy, and not on its length. The second set of values has scattering in proportion to the density of states, which in doped crystals missed measurements by more, nearly always falling short, and sometimes had the wrong sign.", "The highest power factor is sought among the dopings of 10¹⁷ to 10²¹ per cm³ that give the coefficient the carriers' own sign, and leave the Fermi level within 0.5 eV of the gap.", "Doping only moves the Fermi level in the static crystal's bands, which is crude at 10²¹ per cm³. Phonon drag and polarons are left out, and whether the crystal can be so doped or so heated isn't calculated."], "caution": "Some of these results are doubtful; see the notes after them.", "structure": {"cell": {"a": 4.104, "b": 8.231, "c": 11.665}, "sites": [["Ga", "2a", 0, 0, 0], ["Ga", "2a", 0, 0, 0.4841], ["Ga", "4e", 0.5, 0.2371, 0.2298], ["Bi", "2b", 0.5, 0, 0.8603], ["As", "2b", 0.5, 0, 0.3599], ["As", "4d", 0, 0.2495, 0.6109]], "relaxed_in": "r²SCAN+rVV10", "starting_structure": "a calculated one from the Alexandria database"}, "values": {"net_doping_per_cm3": [1e+18, 1e+19, 1e+20, 1e+21], "seebeck_coefficient_microvolt_per_K": {"300 K": [102, 186, 45, null], "600 K": [20, 123, 96, null], "900 K": [-6, 49, 130, null]}, "seebeck_coefficient_with_scattering_by_density_of_states_microvolt_per_K": {"300 K": [-76, 110, 13, null], "600 K": [-91, -31, 43, null], "900 K": [-84, -69, 39, null]}, "seebeck_coefficient_by_axis_microvolt_per_K": {"a": {"300 K": [114, 195, 54, null], "600 K": [66, 157, 106, null], "900 K": [46, 100, 141, null]}, "b": {"300 K": [87, 158, 26, null], "600 K": [-29, 70, 70, null], "900 K": [-65, -20, 100, null]}, "c": {"300 K": [96, 197, 38, null], "600 K": [-11, 104, 90, null], "900 K": [-37, 17, 122, null]}}, "conductivity_over_relaxation_time_1e18_per_ohm_m_s": {"300 K": [0.45, 1.5, 11, null], "600 K": [1.7, 2.1, 9.9, null], "900 K": [3.4, 3.5, 9.2, null]}, "conductivity_over_relaxation_time_by_axis_1e18_per_ohm_m_s": {"a": {"300 K": [0.66, 2.2, 18, null], "600 K": [2.4, 3.1, 17, null], "900 K": [4.7, 5.1, 16, null]}, "b": {"300 K": [0.37, 1.1, 5.2, null], "600 K": [1.3, 1.4, 4.7, null], "900 K": [2.5, 2.3, 4.4, null]}, "c": {"300 K": [0.33, 1.1, 8.3, null], "600 K": [1.5, 1.7, 7.6, null], "900 K": [3.0, 3.0, 7.1, null]}}, "undoped_seebeck_coefficient_microvolt_per_K": {"300 K": 23, "600 K": 5, "900 K": -12}, "undoped_seebeck_coefficient_with_scattering_by_density_of_states_microvolt_per_K": {"300 K": -108, "600 K": -95, "900 K": -85}, "undoped_seebeck_coefficient_by_axis_microvolt_per_K": {"a": {"300 K": 38, "600 K": 51, "900 K": 40}, "b": {"300 K": 10, "600 K": -41, "900 K": -70}, "c": {"300 K": 6, "600 K": -26, "900 K": -43}}, "undoped_conductivity_over_relaxation_time_1e18_per_ohm_m_s": {"300 K": 0.43, "600 K": 1.7, "900 K": 3.4}, "undoped_conductivity_over_relaxation_time_by_axis_1e18_per_ohm_m_s": {"a": {"300 K": 0.62, "600 K": 2.4, "900 K": 4.7}, "b": {"300 K": 0.35, "600 K": 1.3, "900 K": 2.5}, "c": {"300 K": 0.32, "600 K": 1.5, "900 K": 3.1}}, "undoped_carriers_of_each_sign_per_cm3": {"300 K": 1.3e+18, "600 K": 5.8e+18, "900 K": 1.3e+19}, "fermi_level_below_the_valence_band_top_eV": {"300 K": [-0.03, 0.02, 0.17, null], "600 K": [-0.06, -0.02, 0.15, null], "900 K": [-0.08, -0.05, 0.12, null]}, "conductivity_mass_in_electron_masses": {"300 K": [0.19, 0.2, 0.27, null], "600 K": [0.23, 0.23, 0.29, null], "900 K": [0.27, 0.27, 0.32, null]}, "seebeck_mass_in_electron_masses": {"300 K": [0.45, 0.44, 0.33, null], "600 K": [0.4, 0.4, 0.38, null], "900 K": [0.4, 0.4, 0.41, null]}, "highest_power_factor_over_relaxation_time_1e10_W_per_m_K2_s": {"300 K": 5.7, "600 K": 9.9, "900 K": 16}, "doping_at_that_power_factor_per_cm3": {"300 K": 2e+19, "600 K": 5e+19, "900 K": 2e+20}, "seebeck_coefficient_at_that_power_factor_microvolt_per_K": {"300 K": 147, "600 K": 128, "900 K": 106}, "gap_of_these_bands_eV": 0.04}, "ground_state": {"method": "r²SCAN+rVV10", "program": "dft", "energy_above_hull_meV_per_atom": 61, "magnetic_order": "none"}, "notes_on_the_results": {"notes": ["The bands are r²SCAN's, corrected by a fit to HSE06's own levels at 63 k-points. Near the edges the fit misses a point that is left out of it by about 14 meV, on average.", "The bands have a gap of 0.04 eV, against an overlap of 0.02 eV in r²SCAN with spin–orbit coupling. A narrow gap or an overlap can change much with the method, and these results with it. HSE06 was made self-consistent on a thin k-mesh, which can widen a narrow gap by about 0.05 eV.", "Within 0.3 eV of their top, the valence bands have maxima at a point near k = (0, 0.1, 0.1) (4 valleys, with one spin) and at a point near k = (0, 0.12, 0.12) (2 valleys, with one spin, 0.02 eV lower). Here k is in the reciprocal axes of the conventional cell. Near the valence band's top the fit misses one of HSE06's own levels by 27 meV, so a valley there may be only the fit's, and the holes' masses and coefficients may be well off. Valleys with a barrier of under 15 meV between them count as one. Where the coupling parts the spins, a valley that is named for a point may lie beside it.", "If the real crystal has a gap, even HSE06 may leave it too narrow or closed, since the structure was relaxed without one, which can move the bonds that set it.", "The undoped crystal's own electrons and holes change the coefficient by 10 μV/K or more up to 10¹⁹ per cm³ at 300 K, up to 10¹⁹ at 600 K and up to 10²⁰ at 900 K, and the second set's often at heavier doping and lower temperature too. Those values, of which some even have their sign reversed, hang on the gap, and on giving electrons and holes the same relaxation time.", "The undoped values hang on the gap, and the coefficient above all on the assumption that electrons and holes have the same relaxation time. At 300 and 600 K the two sets disagree even in its sign, so the bands alone don't settle it.", "A null Seebeck coefficient at one doping is where the Fermi level would lie over 0.5 eV beyond the gap, which wasn't calculated.", "The remaining notes are on the crystal's structure and ground state.", "The ground state's bands, in r²SCAN+rVV10, touch or overlap only slightly, and that functional can close a real gap."]}, "run_times": {"this_property": ["r²SCAN single point, 3 runs (8 atoms): from 9 s (54 k-points) to 24 s (432 k-points) on 4 vCPUs (AMD EPYC), summing to 52 s.", "r²SCAN single point with band energies, 2 runs (8 atoms, 240 k-points): 22 s (bands at 185 k-points) and 25 s (bands at 609 k-points) on 16 vCPUs (AMD EPYC).", "r²SCAN single point with band energies, 3 runs (8 atoms, 240 k-points): from 23 s (bands at 22 k-points) to 24 s (bands at 16 k-points) on 4 vCPUs (AMD EPYC), summing to 70 s.", "r²SCAN+SOC single point with band energies, 9 runs (8 atoms, 250 k-points): from 27 s (bands at 4 k-points) to 61 s (bands at 94 k-points) on 16 vCPUs, summing to 6.6 min.", "Gaussian-process model of a hybrid's correction to the bands, 4 runs: 2 to 3 s each on 4 vCPUs (Intel Xeon), summing to 9 s.", "HSE06+SOC single point with band energies, 3 runs (8 atoms, 16 k-points, light settings): from 3.5 min (bands at 17 k-points) to 4.8 min (bands at 21 k-points) on 16 vCPUs (AMD EPYC), summing to 13 min.", "BoltzTraP2, band interpolation and Boltzmann transport (8 atoms, 12 bands, 385 irreducible k-points): 22 s on 4 vCPUs (Intel Xeon).", "BoltzTraP2, band interpolation and search for valleys (8 atoms, 12 bands, 385 irreducible k-points): 18 s on 4 vCPUs (Intel Xeon).", "Together these used 5.5 vCPU-hours."]}}